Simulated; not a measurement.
{"step": "chd* → cyclo[CH2CHCHCHCHCH]* + H*", "covered_by": "Me-amd*, 4 in the cell, or 2.5 a nm²", "abbreviations": {"Me-amd": "N,N'-dimethylacetamidinate, C4H9N2", "chd": "1,3-cyclohexadiene, C6H8"}, "face": "Ir(111)", "about": "Part of a network of reactions for the thermal atomic layer deposition of Ir on itself. The slab was cut from the crystal at rev-vdW-DF2's lattice (a = 3.859 Å), and is 11.1 Å thick, with its lowest 67% of atoms held. In rev-vdW-DF2's tests of this slab with Cl, CO and an adatom, a finer k-mesh than the energies' moved an energy of adsorption by up to 0.02 eV (1.0%), a wider cell (where the site was the same) by 0.05 eV (2.3%), and more held layers by 0.06 eV (2.9%), where the percentages are of those energies' mean size.", "method": "Plane-wave PAW DFT in our DFT code. rev-vdW-DF2 made the structures and vibrations, from starts that learned potentials proposed, and r²SCAN+rVV10, optB88-vdW and RPBE are single points on those structures. optB88-vdW is close kin to rev-vdW-DF2, so their agreement shows little. RPBE has no dispersion, so it binds large fragments too weakly, to the slab and to each other. A star marks what is adsorbed. Energies are electronic, with no zero-point energy unless they say so. PET-MAD ran with D3 dispersion. The slab is Ir150, with its lowest 100 atoms held, in a cell of 1.61 nm² by 30 Å, with a dipole correction. Its k-mesh is 2×2 shifted for structures and 3×3 shifted for energies, which are extrapolated from a Gaussian smearing of 0.2 eV. Each energy had a search for lower electronic states. rev-vdW-DF2's also tested for a magnet, and the other methods have spin only where it found one. In a bond or a structure the slab's atoms are marked (s) and the layer's (l), and z is from the slab's highest atom under the layer alone. Atoms count as bonded within 1.22 times the sum of their covalent radii plus 0.1 Å, and hollows of different stacking aren't told apart. Wavenumbers are with the slab held still, so by the reduced mass the stretch of a bond to one of its atoms is too low, by up to about half where that atom is much the lighter. The layer is held still too, so the stretch of a heavy atom's bond to one of its light atoms can be several times too low. The layer's copies are spectators, and whatever the equation names is added to them. Every structure has that same count, which stay whole on the slab but are arranged anew, and its energy is taken against the layer alone, as its own search arranged it, which needn't be the lowest way. What is added can squeeze the spectators into the rest of a small cell, which can cost more than on a wide face at this coverage. Only a metal atom that is added, bare or in a complex, may bond to spectators, and not if one of its ligands is their like. Any other bond to one counts as another species, and so as another step. Whether such a layer would form, or last at a process's temperature, isn't tested here. Each reactant and product is at its lowest found, in a cell of its own with the whole layer.", "the_layer_alone_in_rev-vdW-DF2": {"copies_by_their_bonds": {"N to 1 Ir (×2)": 4}}, "search": "The learned potential PET-MAD began 18 scans and 40 guesses with the bonds half made, tried tops in 112 further arrangements of the spectators, and refined the lowest. DFT tried 3 of its lowest paths, and a lower one may exist. Moves between sites, of the spectators too, are taken to be faster than the step.", "known_errors": ["Against 15 barriers of small molecules on Ru, Rh, Ir and NiAl, derived from measurements (three are those of functionals that match molecular beams, one of them RPBE), the mean absolute error was 0.41 eV (46% of the mean size) in rev-vdW-DF2, 0.50 (55%) in r²SCAN+rVV10, 0.35 (39%) in optB88-vdW and 0.16 (18%) in RPBE. On average rev-vdW-DF2 put the 7 from the gas 0.56 eV (77%) too low, the 5 splittings on the surface 0.29 eV (31%) too low and the 3 recombinations 0.28 eV (22%) too high. In rev-vdW-DF2, 29 differences between them of over 0.2 eV (0.87 on average) were 58% off, and 86% had the right sign. So rev-vdW-DF2 missed our pass mark (0.2 eV and 25%, with differences under 50% off and 85% right in sign). RPBE met it. Trends between faces are barely tested. No measured case had a halogen, a precursor or a large ligand, or was on Mo or a silicide.", "That check is of clean faces. Among spectators only two values were checked, water's binding among O on Ru and CO's barrier to burning among O on Rh (with 0.44 of a layer, against the measured 0.5), and the mean absolute error was 0.18 eV (20% of the mean size) in rev-vdW-DF2, 0.33 (37%) in r²SCAN+rVV10, 0.18 (21%) in optB88-vdW and 0.27 (30%) in RPBE. These are too few for a pass.", "A lower arrangement may exist. A fragment that is no step's reactant has seldom had such a start.", "Of 161 random states and tops on covered faces, a search twice as long from another seed found one lower by over 0.1 eV for 29 (18%), by 1.12 eV at most, and only a higher one for 25. It found one for 1 of the 2 that had none.", "In 14 random cases with no spin in the narrower cells, VASP's r²SCAN+rVV10 gave the saddles' heights over their two ends within 0.008 eV of this program's on average (1.0% of their mean size), and 0.04 eV at worst."], "outcome": "The top is a saddle that was converged on DFT's forces, with a negative curvature along its mode. DFT relaxations from its two sides gave the structures before and after it. Those could stop at 0.05 eV/Å, so either may be a shelf and no true minimum.", "top_above_the_reactants_eV": {"covered": {"rev-vdW-DF2": 0.73, "r²SCAN+rVV10": 0.69, "optB88-vdW": 0.86, "RPBE": 0.93, "range": "0.24 eV, 30% of their mean size (0.17 eV without RPBE)"}, "clean": {"rev-vdW-DF2": 0.44, "r²SCAN+rVV10": 0.4, "optB88-vdW": 0.53, "RPBE": 0.56}}, "top_above_the_free_molecule_eV": {"covered": {"rev-vdW-DF2": -0.9, "r²SCAN+rVV10": -1.4, "optB88-vdW": -0.71, "RPBE": 1.9, "range": "3.30 eV, 269% of their mean size (0.69 eV without RPBE)", "signs": "differ, but only by RPBE's"}, "clean": {"rev-vdW-DF2": -2.09, "r²SCAN+rVV10": -2.56, "optB88-vdW": -1.85, "RPBE": -0.25}}, "rise_of_the_top_from_the_clean_face_eV": {"rev-vdW-DF2": 1.19, "r²SCAN+rVV10": 1.17, "optB88-vdW": 1.14, "RPBE": 2.15, "range": "1.01 eV, 72% of their mean size (0.05 eV without RPBE)", "signs": "agree"}, "rates": {"about": "By transition-state theory, at kT/h over the highest in free energy of the top and the two sides, with no tunnelling, diffusion or count of equivalent paths. Where two fragments meet, a constant is per site, and is to be multiplied by both coverages. The adsorbate's atoms vibrate harmonically on a rigid slab, with imaginary modes and those under 50 cm⁻¹ raised to that, which understates the entropy of what is loosely bound. They leave out the layer's own vibrations and the entropy of its arrangements. The products apart have no energy here, so no rise to them is counted.", "°C": [200, 300, 400], "forward": {"rev-vdW-DF2_zero_point_change_to_the_top_eV": -0.13, "rev-vdW-DF2_prefactor_over_the_top_at_300_°C_per_s": "6.1e+12", "log10_rate_constant_per_s": {"rev-vdW-DF2": [6.3, 7.5, 8.3], "r²SCAN+rVV10": [6.7, 7.8, 8.6], "optB88-vdW": [4.9, 6.3, 7.3], "RPBE": [4.2, 5.7, 6.8], "range": [2.5, 2.1, 1.8], "range_without_RPBE": [1.8, 1.5, 1.3]}}, "from_the_gas": {"about": "Of an ideal gas that is trapped at every collision, and then either leaves or takes this step, on 15 sites a nm². It assumes a free way to where the path begins, which may be a ready hole in the layer, so the real chance may be orders of magnitude lower.", "collisions_per_site_and_s_at_10_Pa": [9000.0, 8200.0, 7600.0], "log10_chance_per_collision_if_the_way_in_is_free": {"rev-vdW-DF2": [0.0, 0.0, 0.0], "r²SCAN+rVV10": [0.0, 0.0, 0.0], "optB88-vdW": [0.0, -0.1, -0.4], "RPBE": [-25.6, -22.2, -19.7], "range": [25.6, 22.2, 19.7], "range_without_RPBE": [0.0, 0.1, 0.4]}}}, "in_rev-vdW-DF2": {"apart": {"chd*": "C to 1 Ir (×4)", "H*": "H to 1 Ir"}, "along_the_path": {"before": {"eV_against_the_top_on_the_structures_mesh": -0.73, "parting_C10–H11_Å": 1.11, "bonded": "C to 1 Ir (×4)"}, "top": {"eV_against_the_top_on_the_structures_mesh": 0.0, "parting_C10–H11_Å": 1.52, "bonded": "C to 1 Ir (×5); H to 1 Ir"}, "after": {"eV_against_the_top_on_the_structures_mesh": -0.57, "parting_C10–H11_Å": 2.32, "bonded": "C to 1 Ir (×5); H to 2 Ir"}}, "at_the_top": {"bonds_to_the_slab_Å": {"C1–Ir(s)": [2.21], "C3–Ir(s)": [2.17], "C5–Ir(s)": [2.12], "C10–Ir(s)": [2.38], "H11–Ir(s)": [1.61], "C13–Ir(s)": [2.14]}, "own_bonds_Å": {"C1–C3": 1.47, "C3–C5": 1.5, "C5–C7": 1.53, "C7–C10": 1.52, "C1–C13": 1.44, "C10–C13": 1.49}, "bader_charge_e": -0.24, "bader_charges_e": {"C1": -0.09, "C3": -0.08, "C5": -0.09, "C7": 0.05, "C10": -0.06, "C13": -0.08}, "work_function_eV": {"the_layer_alone": 3.1, "with_it": 2.93}, "wavenumbers_cm-1": "748i 154 166 179 231 354 399 446 462 527 562 574 613 799 820 829 853 880 907 918 980 1001 1038 1063 1074 1134 1160 1204 1275 1298 1309 1339 1374 1406 2123 2803 2961 2975 3009 3013 3032 3085", "to_the_nearest_spectators_Å": ["H4–H(l) 2.18", "H12–C(l) 2.35", "H14–N(l) 2.38"], "structure_Å": "C1 0.00 0.00 2.02; H2 0.11 -1.04 2.34; C3 1.23 0.80 1.97; H4 2.03 0.45 2.65; C5 0.96 2.28 1.98; H6 1.85 2.84 2.30; C7 -0.26 2.68 2.80; H8 -0.14 2.32 3.85; H9 -0.35 3.77 2.83; C10 -1.53 2.03 2.25; H11 -1.87 3.27 1.45; H12 -2.41 2.19 2.89; C13 -1.32 0.57 2.04; H14 -2.15 -0.07 2.35; Ir(s) -0.84 0.18 -0.01; Ir(s) 1.93 0.29 -0.02; Ir(s) 0.62 2.66 -0.08; Ir(s) -2.10 2.59 0.00; H(l) 3.41 -0.89 3.68; C(l) -4.15 3.76 2.72; N(l) -2.50 -2.41 2.07"}}, "notes": ["Some of the clean face's values are from a cell of another width.", "In RPBE the reactant lies above the free molecule at this structure, so barriers and rates from that state mean little there."], "doubts": ["The barrier to getting through the layer from the gas has no estimate here, and may be what limits this step."], "run_times": ["a search for a fragment's layers with the learned potential PET-MAD (270 atoms): 10,262 s on 16 vCPUs (AMD EPYC).", "anneals by molecular dynamics, and relaxations with a learned potential, and not DFT (210 atoms): 48 s on one shared H100.", "relaxations with a learned potential, and not DFT (210 atoms): 1 s on one shared H100.", "rev-vdW-DF2 relaxation of a slab in our DFT code, 4 runs (210 atoms): 426 to 557 s each on 16 vCPUs (AMD EPYC).", "rev-vdW-DF2 single point on a slab in our DFT code, with a search for lower electronic states, 2 runs (210 to 224 atoms): 1,086 to 1,387 s each on 32 vCPUs (Intel Xeon).", "a search for a fragment's poses with the learned potential PET-MAD (164 atoms): 1,058 s on 16 vCPUs (AMD EPYC).", "a search for a step's saddles with the learned potential PET-MAD, 2 runs (164 to 224 atoms): 1,349 to 5,307 s each on 16 vCPUs (Intel Xeon).", "a search for a fragment's poses among spectators with the learned potential PET-MAD (224 atoms): 1,305 s on 16 vCPUs (Intel Xeon).", "rev-vdW-DF2 search for a saddle and its ends in our DFT code, with the learned potential PET-MAD choosing the steps (224 atoms): 4,114 s on 16 vCPUs (Intel Xeon).", "r²SCAN+rVV10 single point on a slab in our DFT code, with a search for lower electronic states, 2 runs (210 to 224 atoms): 373 to 612 s each on 32 vCPUs (AMD EPYC, Intel Xeon).", "optB88-vdW single point on a slab in our DFT code, with a search for lower electronic states, 2 runs (210 to 224 atoms): 194 to 252 s each on 32 vCPUs (Intel Xeon).", "RPBE single point on a slab in our DFT code, with a search for lower electronic states, 2 runs (210 to 224 atoms): 217 to 278 s each on 32 vCPUs (Intel Xeon).", "rev-vdW-DF2 single point on a slab in our DFT code, with a search for lower electronic states (210 atoms): 254 s on 16 vCPUs (Intel Xeon).", "rev-vdW-DF2 force constants of an adsorbate by finite differences in our DFT code, 3 runs (224 atoms): 1,890 to 2,639 s each on 16 vCPUs (Intel Xeon)."]}